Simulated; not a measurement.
{"formula": "PtSnS4", "space_group": "C2/m", "property": "Seebeck coefficient against doping and temperature", "of": {"carriers": "holes"}, "method": {"name": "Boltzmann equation at a constant relaxation time, on r²SCAN's bands with spin–orbit coupling and without rVV10", "program": "The DFT code and BoltzTraP2 26.3.1", "known_error": "In our only tests with gaps over 1 eV in r²SCAN, on three oxides and TiCoSb, whose gaps reach 2.2 eV, it fell short of all 14 measured coefficients, typically by a third."}, "notes": ["BoltzTraP2 interpolated the bands from 614 k-points that symmetry leaves distinct, and misses further points near the edges by about 1 meV.", "Each mass is that of one parabolic band with as many holes and the same conductivity or Seebeck coefficient.", "The values without an axis are for grains of all orientations side by side. In so low a symmetry the axes are the conductivity's principal ones, which are found anew at each doping and temperature.", "While one sign of carrier conducts, the coefficient depends on how the relaxation time changes with energy, and not on its length. The second set of values has scattering in proportion to the density of states, which in doped crystals missed measurements by more, nearly always falling short, and sometimes had the wrong sign.", "The highest power factor is sought among the dopings of 10¹⁷ to 10²¹ per cm³ that give the coefficient the carriers' own sign, and leave the Fermi level within 0.5 eV of the gap.", "Doping only moves the Fermi level in the static crystal's bands, which is crude at 10²¹ per cm³. Phonon drag and polarons are left out, and whether the crystal can be so doped or so heated isn't calculated.", "The remaining notes are on the crystal's structure and ground state.", "The gap in r²SCAN+rVV10 is typically 20 to 30% too narrow, by our tests."], "caution": "Some of these results are doubtful; see the notes after them.", "values": {"net_doping_per_cm3": [1e+18, 1e+19, 1e+20, 1e+21], "seebeck_coefficient_microvolt_per_K": {"300 K": [568, 370, 180, 43], "600 K": [649, 451, 256, 88], "900 K": [698, 505, 309, 135]}, "seebeck_coefficient_with_scattering_by_density_of_states_microvolt_per_K": {"300 K": [528, 330, 144, 9], "600 K": [602, 404, 209, 35], "900 K": [644, 448, 252, 67]}, "seebeck_coefficient_by_axis_microvolt_per_K": {"best conducting": {"300 K": [547, 350, 160, 54], "600 K": [620, 422, 226, 104], "900 K": [666, 470, 274, 150]}, "second": {"300 K": [600, 402, 206, 22], "600 K": [676, 478, 281, 57], "900 K": [716, 528, 331, 101]}, "third": {"300 K": [594, 396, 202, 55], "600 K": [675, 477, 281, 105], "900 K": [728, 534, 338, 157]}}, "conductivity_over_relaxation_time_1e18_per_ohm_m_s": {"300 K": [0.035, 0.34, 3.3, 25], "600 K": [0.03, 0.3, 2.9, 22], "900 K": [0.024, 0.24, 2.4, 19]}, "conductivity_over_relaxation_time_by_axis_1e18_per_ohm_m_s": {"best conducting": {"300 K": [0.061, 0.6, 5.5, 32], "600 K": [0.043, 0.43, 4.0, 28], "900 K": [0.03, 0.3, 2.9, 25]}, "second": {"300 K": [0.028, 0.28, 3.0, 27], "600 K": [0.03, 0.3, 3.0, 23], "900 K": [0.028, 0.28, 2.8, 19]}, "third": {"300 K": [0.015, 0.15, 1.6, 16], "600 K": [0.016, 0.16, 1.6, 15], "900 K": [0.015, 0.15, 1.5, 13]}}, "undoped_seebeck_coefficient_microvolt_per_K": {"900 K": -29}, "undoped_seebeck_coefficient_with_scattering_by_density_of_states_microvolt_per_K": {"900 K": 340}, "undoped_seebeck_coefficient_by_axis_microvolt_per_K": {"best conducting": {"900 K": -327}, "second": {"900 K": 478}, "third": {"900 K": 116}}, "undoped_conductivity_over_relaxation_time_1e18_per_ohm_m_s": {"900 K": 0.0026}, "undoped_conductivity_over_relaxation_time_by_axis_1e18_per_ohm_m_s": {"best conducting": {"900 K": 0.0042}, "second": {"900 K": 0.0021}, "third": {"900 K": 0.0014}}, "undoped_carriers_of_each_sign_per_cm3": {"900 K": 5.3e+16}, "fermi_level_below_the_valence_band_top_eV": {"300 K": [-0.11, -0.05, 0.02, 0.18], "600 K": [-0.28, -0.16, -0.03, 0.16], "900 K": [-0.47, -0.29, -0.1, 0.12]}, "conductivity_mass_in_electron_masses": {"300 K": [0.82, 0.82, 0.84, 1.1], "600 K": [0.95, 0.95, 0.98, 1.3], "900 K": [1.2, 1.2, 1.2, 1.5]}, "seebeck_mass_in_electron_masses": {"300 K": [1.8, 1.8, 1.7, 1.4], "600 K": [1.7, 1.7, 1.6, 1.5], "900 K": [1.7, 1.7, 1.7, 1.8]}, "highest_power_factor_over_relaxation_time_1e10_W_per_m_K2_s": {"300 K": 11, "600 K": 23, "900 K": 35}, "doping_at_that_power_factor_per_cm3": {"300 K": 1e+20, "600 K": 3e+20, "900 K": 7e+20}, "seebeck_coefficient_at_that_power_factor_microvolt_per_K": {"300 K": 154, "600 K": 167, "900 K": 162}, "gap_of_these_bands_eV": 1.44}, "structure": {"cell": {"a": 11.412, "b": 3.605, "c": 6.221, "beta": 100.86}, "sites": [["Pt", "2a", 0, 0, 0], ["Sn", "2d", 0, 0.5, 0.5], ["S", "4i", 0.1247, 0, 0.3552], ["S", "4i", 0.3841, 0, 0.1063]], "relaxed_in": "r²SCAN+rVV10", "starting_structure": "a calculated one from the Alexandria database"}, "ground_state": {"method": "r²SCAN+rVV10", "program": "dft", "energy_above_hull_meV_per_atom": 3, "magnetic_order": "none"}, "notes_on_the_results": {"notes": ["The bands have a gap of 1.44 eV, against a gap of 1.41 eV without spin–orbit coupling.", "Within 0.3 eV of their top, the valence bands have maxima at Γ (one valley), at the zone-boundary point k = (1, 0, 0) (one valley) and at a point near k = (0.19, 0, −0.03) (2 valleys, 0.29 eV lower). Here k is in the reciprocal axes of the conventional cell. Valleys with a barrier of under 15 meV between them count as one.", "The undoped values hang on the gap, and the coefficient above all on the assumption that electrons and holes have the same relaxation time. At 900 K the two sets disagree even in its sign, so the bands alone don't settle it. At 900 K they hold only for a perfect crystal, since a real one's defects can outnumber so few carriers. At 300 and 600 K the gap is too wide for the sums to give them."]}, "run_times": {"this_property": ["r²SCAN single point, 2 runs (6 atoms): 7 s (80 k-points) and 14 s (300 k-points) on 4 vCPUs (AMD EPYC).", "r²SCAN single point with band energies, 3 runs (6 atoms, 80 k-points): from 10 s (bands at 15 k-points) to 16 s (bands at 142 k-points) on 4 vCPUs (AMD EPYC), summing to 38 s.", "r²SCAN+SOC single point with band energies, 3 runs (6 atoms, 80 k-points): from 13 s (bands at 264 k-points) to 30 s (bands at 302 k-points) on 16 vCPUs, summing to 60 s.", "BoltzTraP2, band interpolation and Boltzmann transport (6 atoms, 8 bands, 614 irreducible k-points): 11 s on 4 vCPUs (AMD EPYC).", "BoltzTraP2, band interpolation and search for valleys (6 atoms, 8 bands, 614 irreducible k-points): 8 s on 4 vCPUs (AMD EPYC).", "Together these used 21 vCPU-minutes."]}}